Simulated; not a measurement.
{"formula": "Y12Co5Ag", "space_group": "Immm", "property": "a calculation that gave no result", "of": {"calculation": "a search for hops in a learned potential", "settings": {"ion": "Y", "by": "vacancy"}}, "method": {"name": "a search for hops in a learned potential, for the crystal as relaxed in r²SCAN", "program": "UPET 0.3.1, and the DFT code"}, "notes": ["The remaining notes are on the crystal's structure and ground state.", "r²SCAN puts the magnetic metals Cr, Fe and Co too low in energy beside many of their compounds, so one that has been made can seem unstable, most of all where that element is among its competing phases.", "r²SCAN can give a metal moments that are too large, or that the real one lacks, and can choose the wrong order."], "structure": {"cell": {"a": 9.435, "b": 9.54, "c": 9.844}, "sites": [["Y", "8l", 0, 0.1964, 0.2171], ["Y", "8m", 0.2999, 0, 0.3189], ["Y", "8n", 0.2857, 0.1809, 0], ["Co", "2a", 0, 0, 0], ["Co", "4g", 0, 0.3805, 0], ["Co", "4j", 0.5, 0, 0.1096], ["Ag", "2c", 0.5, 0.5, 0]], "relaxed_in": "r²SCAN", "starting_structure": "a guess, made by putting other elements into another crystal's structure, and relaxing or resizing it with learned potentials"}, "ground_state": {"method": "r²SCAN", "program": "dft", "energy_above_hull_meV_per_atom": 11, "magnetic_order": "antiferromagnetic"}, "notes_on_the_results": {"notes": ["No barrier is given for Y by vacancies, since in the learned potential PET-OMat the defect relaxes in ways that differ by 0.17 eV on like sites. So DFT had no sound path to calculate. The search ran in the learned potential PET-OMat, in a supercell of 72 atoms that repeats every 13.4 Å, with the crystal's lattice held. The vacancy and its saddles were then relaxed again in a cell of 288 atoms (19.1 Å), whose energies are given. In PET-OMat the perfect supercell is slightly unstable: relaxed from small random shifts, its atoms end up to 0.22 Å from their sites, and its energy falls by 1.0 meV per atom, or 0.07 eV in all. The hops are those of the distorted supercell, with one of each kind standing for the rest. The vacancy is lowest at Y1. It is 0.05 eV higher at Y3 and 0.30 eV higher at Y2. Energies are counted from the vacancy's lowest form. The vacancy's lowest hops are one from Y3 to Y3, of 4.04 Å along a, with its saddle at 0.29 eV; one from Y1 to Y3, of 3.44 Å, at 0.42 eV; one from Y3 to Y3, of 3.45 Å along b, at 0.63 eV; one from Y1 to Y3, of 3.63 Å, at 0.63 eV; one from Y1 to Y2, of 3.48 Å, at 0.82 eV. Of 15 candidate hops, 8 were followed to a saddle. As the potential relaxes them, without DFT, the hops that it followed to a saddle cross the crystal along a at 0.42 eV, which fails a check and may be far off. That figure doesn't count as a value. Every barrier, place, length and energy here, but the perfect crystal's, comes from structures that the learned potential relaxed and DFT didn't. Within one search, any second potential only recalculates the energies, with no atom moved, and its figures aren't given here."]}, "run_times": {"this_calculation": ["The learned potential PET-OMat, relaxations and nudged elastic bands for a vacancy's hops, then single points of the smaller cell in MACE-MPA-0 (71 atoms, at least 8 paths, minima and saddles relaxed again with 287 atoms): 4.2 min on 16 vCPUs (Intel Xeon)."]}}